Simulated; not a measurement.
{"formula": "Ca2Pd3AgGe4", "space_group": "P-4m2", "property": "Bader charges", "method": {"name": "r²SCAN, with Bader's analysis of the density", "program": "our DFT code", "known_error": "In our tests on over 100 crystals, our DFT code's and VASP's mean charges of an element differed by 0.01 e in the median, and by about 0.3 e at most, in perchlorates, where our DFT code's match a calculation with all the electrons."}, "notes": ["Sites are numbered by element in the order of the structure's list, and are given only where an element's atoms differ by 0.05 e or more.", "A Bader charge is not an oxidation state: in a salt it's usually smaller, and in an alloy it also counts how the atoms share the space.", "Our own script averages the atoms' charges, and gives any maximum of the density on a bond between two like atoms of a non-metal or metalloid to those atoms.", "Electrons between the atoms, as in an electride, count as an atom's unless the density has a maximum there."], "structure": {"cell": {"a": 4.321, "c": 10.285}, "sites": [["Ca", "2g", 0, 0.5, 0.254], ["Pd", "1a", 0, 0, 0], ["Pd", "2g", 0, 0.5, 0.6264], ["Ag", "1b", 0.5, 0.5, 0], ["Ge", "1c", 0.5, 0.5, 0.5], ["Ge", "1d", 0, 0, 0.5], ["Ge", "2g", 0, 0.5, 0.8644]], "relaxed_in": "r²SCAN", "starting_structure": "a calculated one from the Alexandria database"}, "values": {"mean_charges_e": {"Ca": 1.44, "Pd": -0.78, "Ag": -0.32, "Ge": -0.06}, "charges_of_unlike_sites_e": {"Pd1": -0.6, "Pd2": -0.86, "Ge1": 0.04, "Ge2": 0.04, "Ge3": -0.16}, "mean_basin_volumes_Å3": {"Ca": 14.2, "Pd": 21.9, "Ag": 20.3, "Ge": 19.4}}, "ground_state": {"method": "r²SCAN", "program": "our DFT code", "energy_above_hull_meV_per_atom": 61, "magnetic_order": "none"}, "run_times": {"this_property": ["Our DFT code, r²SCAN single point with Bader charges (10 atoms, 486 k-points): 43 s on 4 vCPUs (AMD EPYC)."]}}